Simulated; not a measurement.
{"formula": "Ba4Mn3O10", "space_group": "Cmce", "property": "lattice thermal conductivity", "of": {"temperature_K": 600}, "method": {"name": "the phonons' Boltzmann equation with three-phonon, four-phonon and isotope scattering but none by spins, and wave-like tunnelling between branches, on forces from r²SCAN+U", "program": "The DFT code, phono3py 4.13 and FourPhonon 1.3, with our own scripts for the force constants", "known_error": "In our test of r²SCAN near 300 K on 7 crystals with such strongly damped phonons, it was typically a factor of 1.4 from the measured value, and mostly too low. None of those was a metal or a magnet, or held hydrogen."}, "notes": ["The crystal is taken as perfectly ordered, and any mixing of its elements on one kind of site, as in a solid solution, would usually lower the conductivity, and greatly if their masses differ widely.", "The conductivity is a mean over directions, for the perfect lattice as it is at 0 K, whether or not that survives to this temperature.", "The force constants were fitted to the forces in 44 randomly displaced supercells, with Born charges found by perturbation theory with PBEsol+U, on the crystal as relaxed in that, with a U of 3.9 eV on Mn.", "The forces are those of the antiferromagnetic state that was calculated, at 0 K. Heat that the spins carry is left out, and so is their scattering of phonons. That scattering would lower the lattice's part, above all where the spins are disordered. In our test at 300 K, MnF₂, MnO and MnTe, and NiO and Fe₂O₃ with a U, came out at 0.7 to 1.4 times their measured conductivities, but Cr₂O₃ at 3.4 times.", "The strongest bonds set the cubic forces' share, which says little of a loosely held atom.", "The carriers' medians are weighted by the heat that each mode carries, and that of the free path needn't be the product of the other two. These medians follow whichever modes still carry the heat, so more scattering can raise them.", "Branches are counted from the lowest at each wavevector.", "The phonons' mesh has 162 wavevectors, and a listed mode's share of the heat is that of all its equivalent wavevectors together. The modes nearest Γ also stand for the longer waves that the mesh misses, so their shares, and those of the lowest frequencies, depend on the mesh.", "Tunnelling between branches is in the conductivity, and is left out of the shares of the heat and of the medians.", "The grains' walls are taken to scatter every phonon. The values by axis within one grain have the bulk crystal's tunnelling.", "An element's sites are numbered in the order in which the structure lists them.", "The heat capacity and the diffusivity too are the vibrations' alone.", "Wavevectors q are in the reciprocal axes of the conventional cell.", "The remaining notes are on the crystal's structure and ground state.", "In our tests on oxides, the gap in r²SCAN with a U missed measured ones by 0.5 eV on average, and was about as often too wide as too narrow.", "r²SCAN+U can choose the wrong magnetic order, or give one to a crystal that really has none."], "caution": "Some of these results are doubtful; see the notes after them.", "structure": {"cell": {"a": 5.692, "b": 13.131, "c": 12.782}, "sites": [["Ba", "8f", 0, 0.0385, 0.3587], ["Ba", "8f", 0, 0.2442, 0.111], ["Mn", "4a", 0, 0, 0], ["Mn", "8f", 0, 0.1239, 0.8472], ["O", "8e", 0.25, 0.383, 0.25], ["O", "8f", 0, 0.0331, 0.1447], ["O", "8f", 0, 0.2384, 0.3535], ["O", "16g", 0.2193, 0.1027, 0.9619]], "relaxed_in": "r²SCAN+U (U = 1.7 eV on Mn)", "starting_structure": "a calculated one from the Materials Project"}, "values": {"conductivity_W_per_m_K": 1.8, "conductivity_by_axis_W_per_m_K": {"a": 2.1, "b": 1.3, "c": 1.8}, "isotopically_pure_conductivity_W_per_m_K": 1.8, "conductivity_in_100_nm_grains_W_per_m_K": 1.5, "conductivity_by_axis_within_one_100_nm_grain_W_per_m_K": {"a": 1.8, "b": 1.1, "c": 1.7}, "frequency_below_which_heat_is_carried_in_100_nm_grains_cm-1": {"50%": 62, "90%": 372}, "percent_of_heat_by_the_lowest_three_branches_in_100_nm_grains": 47, "lattice_thermal_diffusivity_mm2_per_s": 0.63, "isochoric_heat_capacity_MJ_per_m3_K": 2.77, "heat_carriers": {"median_free_path_nm": 10, "median_speed_km_per_s": 2.6, "median_lifetime_ps": 4.0, "percent_of_heat_capacity_that_carries_half_the_heat": 0.62}, "frequency_below_which_heat_is_carried_cm-1": {"50%": 55, "90%": 332}, "percent_of_heat_by_frequency_cm-1": {"0 to 50": 46, "50 to 100": 27, "100 to 150": 7, "150 to 200": 4, "200 to 250": 4, "250 to 300": 2, "300 to 350": 2, "350 to 400": 3, "400 to 450": 2, "over 450": 5}, "percent_of_heat_by_branch": {"1": 18, "2": 21, "3": 15, "4": 2, "5": 3, "6": 1, "7 to 102": 38}, "modes_that_carry_the_most_heat": [{"branch": 3, "at": "q = (1/9, 0, 0)", "equivalent_wavevectors": 2, "frequency_cm-1": 38, "speed_km_per_s": 5.6, "lifetime_ps": 17, "percent_of_heat": 6.6}, {"branch": 3, "at": "q = (0, 1/3, 0)", "equivalent_wavevectors": 2, "frequency_cm-1": 47, "speed_km_per_s": 5.1, "lifetime_ps": 6.6, "percent_of_heat": 3.1}, {"branch": 3, "at": "q = (1/9, 1/3, 0)", "equivalent_wavevectors": 4, "frequency_cm-1": 57, "speed_km_per_s": 4.8, "lifetime_ps": 4.7, "percent_of_heat": 3.0}, {"branch": 2, "at": "q = (1/9, 0, 0)", "equivalent_wavevectors": 2, "frequency_cm-1": 20, "speed_km_per_s": 3.0, "lifetime_ps": 24, "percent_of_heat": 2.7}, {"branch": 2, "at": "q = (1/9, 1/3, 0)", "equivalent_wavevectors": 4, "frequency_cm-1": 33, "speed_km_per_s": 3.0, "lifetime_ps": 10, "percent_of_heat": 2.5}, {"branch": 1, "at": "q = (0, 1/3, 0)", "equivalent_wavevectors": 2, "frequency_cm-1": 23, "speed_km_per_s": 2.7, "lifetime_ps": 19, "percent_of_heat": 2.5}, {"branch": 1, "at": "q = (1/9, 0, 0)", "equivalent_wavevectors": 2, "frequency_cm-1": 18, "speed_km_per_s": 2.8, "lifetime_ps": 26, "percent_of_heat": 2.5}, {"branch": 2, "at": "q = (1/9, 1/3, 1/3)", "equivalent_wavevectors": 8, "frequency_cm-1": 42, "speed_km_per_s": 2.8, "lifetime_ps": 5.9, "percent_of_heat": 2.4}], "heat_capacity_weighted_anharmonic_linewidth_percent_of_frequency": 4.2, "cubic_forces_at_classical_thermal_displacements_percent_of_harmonic": 21, "four_phonon_percent_of_heat_carrying_phonons_scattering": 15, "tunnelling_percent_of_conductivity": 31}, "ground_state": {"method": "r²SCAN+U", "program": "dft", "energy_above_hull_meV_per_atom": 0, "magnetic_order": "antiferromagnetic"}, "notes_on_the_results": {"notes": ["The conductivity would be 14% higher without four-phonon scattering, and unchanged in the relaxation-time approximation.", "Our own correction for the longest sound waves, which phono3py's mesh samples poorly, gives 11% of the conductivity.", "Tunnelling isn't calculated again for the mean values without four-phonon scattering, with one isotope of each element and in grains, but is held at 0.55 W/(m K).", "By the fitted force constants, the lowest optical mode at Γ is 64 cm⁻¹, with 71% of its kinetic energy on Ba (51% on Ba2 and 20% on Ba1), 18% on O and 11% on Mn; and the lowest mode of the waves that double the cell, at q = (0, 0, 1/2), is 38 cm⁻¹, moving the atoms mostly along b, with 66% of its kinetic energy on Ba (34% on Ba2 and 32% on Ba1), 17% on O and 17% on Mn (11% on Mn2). Under 40 cm⁻¹ the fit can be off by tens of cm⁻¹, and can hide a weak instability.", "At 600 K its phonons are strongly damped. Heat then also shifts their frequencies, which is left out, and can change the value by a third or more.", "A separate calculation of its harmonic spectrum, by frozen waves, found no imaginary mode at its own wavevectors.", "The remaining notes are on the crystal's structure and ground state.", "In rougher runs, whose k-points may differ, another magnetic order has nearly the lowest one's energy, and a gap in r²SCAN+U that is about 0.3 eV narrower."]}, "run_times": {"this_property": ["Drawing of randomly displaced supercells: 2 s on 4 vCPUs (Intel Xeon).", "r²SCAN+U single point, 48 runs (spin-polarised): from 21 s (102 atoms, 2 k-points) to 2.1 min (170 atoms, 3 k-points) on 16 vCPUs (AMD EPYC), summing to 45 min.", "PBEsol+U single point (34 atoms, 24 k-points, spin-polarised): 32 s on 4 vCPUs (AMD EPYC).", "PBEsol+U single point (34 atoms, 80 k-points, spin-polarised): 28 s on 16 vCPUs (AMD EPYC).", "PBEsol+U relaxation (34 atoms, 24 k-points, spin-polarised, 7 steps): 40 s on 16 vCPUs (AMD EPYC).", "PBEsol+U single point with band energies, 3 runs (34 atoms, 80 k-points, spin-polarised): from 31 s (bands at 10 k-points) to 53 s (bands at 63 k-points) on 16 vCPUs (AMD EPYC), summing to 2.2 min.", "PBEsol+U DFPT permittivity and Born charges with their ground state (34 atoms, 48 k-points, 192-point k-mesh for the field's response in a reduced basis, spin-polarised): 11 min on 32 vCPUs (AMD EPYC).", "phono3py and FourPhonon, phonon Boltzmann transport with three-phonon scattering and randomly sampled four-phonon processes, after a fit of force constants to given forces (34 atoms, 162 three-phonon q-points): 7.5 min on 16 vCPUs (AMD EPYC).", "Together these used 21 vCPU-hours."]}}